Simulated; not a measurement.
{"formula": "Sr4NiFe3O12", "space_group": "Im-3m", "property": "electric field gradients and quadrupole couplings", "method": {"name": "r²SCAN+U (U = 2.4 eV on Ni and 2.5 eV on Fe)", "program": "dft", "known_error": "In our tests on 74 crystals, none a known magnet or with a U, 83 quadrupole couplings lay typically 10% from the measured ones, but small ones can be far off, and in four salts with nearly degenerate d orbitals Fe's Mössbauer splittings were mostly 1.6 to 3 times too large."}, "notes": ["The gradients are for atoms at rest. Vzz is the tensor's principal value of largest size. A coupling is the size of eQVzz/h, for the isotope's tabulated quadrupole moment Q (Stone, IAEA, INDC(NDS)-0833, 2021). A site's number counts its element's sites in the structure's order.", "The gradients are those of the magnetic state, whose order, uneven filling of the orbitals or slight distortion can give a site a gradient or an asymmetry that the structure's symmetry forbids. Where it makes a site's atoms differ, the largest is given. An NQR line leaves out the hyperfine field of that order, which would split it.", "The remaining notes are on the crystal's structure and ground state.", "r²SCAN+U can choose the wrong magnetic order, or give one to a crystal that really has none."], "caution": "Some of these results are doubtful; see the notes after them.", "structure": {"cell": {"a": 7.667}, "sites": [["Sr", "8c", 0.25, 0.25, 0.25], ["Ni", "2a", 0, 0, 0], ["Fe", "6b", 0, 0.5, 0.5], ["O", "12d", 0.25, 0, 0.5], ["O", "12e", 0.2556, 0, 0]], "relaxed_in": "r²SCAN+U (U = 2.4 eV on Ni and 2.5 eV on Fe)", "starting_structure": "a calculated one from the Alexandria database"}, "values": {"sites": {"Sr": {"Vzz_1e21_V_per_m2": -0.48, "asymmetry": 0.0, "isotope": "87Sr", "quadrupole_coupling_size_MHz": 3.53, "highest_NQR_line_MHz": 0.589}, "Ni": {"Vzz_1e21_V_per_m2": 0.0}, "Fe": {"Vzz_1e21_V_per_m2": -2.11, "asymmetry": 0.0}, "O1": {"Vzz_1e21_V_per_m2": 13.9, "asymmetry": 0.0, "Vzz_axis": "along ⟨100⟩ (towards a neighbouring Fe)", "isotope": "17O", "quadrupole_coupling_size_MHz": 8.62, "highest_NQR_line_MHz": 2.59}, "O2": {"Vzz_1e21_V_per_m2": 14.1, "asymmetry": 0.0, "Vzz_axis": "along ⟨100⟩ (along its bonds to Fe and Ni)", "isotope": "17O", "quadrupole_coupling_size_MHz": 8.71, "highest_NQR_line_MHz": 2.61}}}, "ground_state": {"method": "r²SCAN+U", "program": "dft", "energy_above_hull_meV_per_atom": 23, "magnetic_order": "ferromagnetic"}, "notes_on_the_results": {"notes": ["By Löwdin's projections, O1's p orbital along the axis of Vzz holds 1.45 electrons, and the two across it 1.76 each on average; O2's p orbital along the axis of Vzz holds 1.45 electrons, and the two across it 1.76 each on average. These counts move charge from anions to cations, so they compare only between sites with like neighbours, and to about 0.03 electron. In our tests such counts followed large changes of a gradient, but not always those of about 10%.", "At Sr and Fe, a coarser mesh of k-points may change the gradient by up to a quarter, or by 0.04 × 10²¹ V/m² where it is small.", "The remaining notes are on the crystal's structure and ground state.", "The electrons with a U may settle in several states, and this is the lowest that a search found in this cell.", "The crystal comes out as a metal with its U, which suits insulators: a U favours moments, and an order of charges or orbitals that would open a gap can be missed."]}, "run_times": {"this_property": ["r²SCAN+U single point with electric field gradients, 2 runs (20 atoms, spin-polarised): 20 s (8×8×8 k-mesh) and 27 s (10×10×10 k-mesh) on 16 vCPUs.", "r²SCAN+U single point (20 atoms, 8×8×8 k-mesh, spin-polarised): 25 s on 16 vCPUs (AMD EPYC).", "Together these used 19 vCPU-minutes."]}}